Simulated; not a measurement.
{"material": "amorphous Ba₀.₈La₀.₂O₁.₁ on GaN", "family": "amorphous insulators on GaN and silicon carbide", "design": {"channel": "GaN", "host": "Ba", "guest": "La", "share": 0.2, "nitrogen": 0}, "what": "band alignment of amorphous Ba₀.₈La₀.₂O₁.₁ on GaN(0001)", "method": "The line-up is the mean of 8 stacks in r²SCAN, and the insulator's edges are the median of 5 vibrating cells in dielectric-dependent PBE0. All were quenched with the learned potential PET-MAD. The channel's edges are HSE06's, with spin–orbit coupling. The code is our DFT code, but for the channel's lattice and spin–orbit shift and the permittivity, which are VASP's. The interfaces are abrupt, with no interlayer. A stack has a gap if r²SCAN gives it over 0.3 eV at its one k-point. The others are averaged in, and the barriers are unsound if they are the majority. VASP is version 6.6.1, in our patched build r9 for the channel, and our patched build r10 for the permittivity. Stacks and cells of the glass are tested by their structures, with limits of our own, and those that fail are left out of the means. A stack fails if no chain of bonds leads through its insulator, if it holds a molecule of N₂, or if it partly crystallised. A cell of the glass fails for either of the last two reasons, and also counts as partly crystallised if neighbouring cations' bond-order vectors q₆ overlap by over 0.5 on average. One with a bond between two anions is also run in r²SCAN on 2×2×2 k-points, and fails unless it has a gap of at least 0.5 eV there. Any that fail several tests are counted under only one. The method's own check against measurements was made without these tests. In 1 of the 5 cells of the glass that count, the relaxation stopped with a force of over 0.1 eV/Å left. The largest is 0.22 eV/Å. PET-MAD gives forces in two ways, as the gradient of its energy and by a quicker direct prediction, which needn't agree with it. The glass alone was quenched with the gradient. The stacks, and the glasses in the method's own check against measurements, were quenched with the direct forces. On average, the middles of the stacks' films are 83% as dense as the glass. The optical permittivity is from r²SCAN in VASP.", "check_against_measurements": {"summary": "Barriers for holes were compared with 18 photoemission values from three groups, mostly of simple oxides on GaN. A change of insulator within one group's values was 0.63 eV off, against 1.03 eV for predicting no change, but among the metal oxides alone it was hardly better than predicting no change. Barriers for electrons failed the same check (1.6 eV off, no better than no change), and oxynitrides, the interface's own dipole and the other properties are unchecked.", "properties": {"barrier for holes": {"bar": "missed, with an error in a change of 0.63 eV, where 0.5 was allowed and predicting no change gives 1.03", "least_change_taken_as_resolved": "0.65 eV"}}, "failed": {"barrier for electrons": "an error in a change of 1.63 eV, against a bar of 0.50 and 1.60 for predicting no change"}}, "known_limit": "Against 12 measured cases on GaN and SiC, ten of this method's conduction edges were within about 0.8 eV, as often high as low. MgO's was about 3 eV too low, and that of an oxide of Al and Ti 1.5 eV too high. So a change in the barrier for electrons between insulators was no better than predicting none.", "caveats": ["By our own rule, a cell is partly crystallised if its cations' strongest Bragg peak is over half a perfect crystal's. Glassy ones have 0.15 to 0.4 of it, and some lie between.", "The hybrid's gaps of these glasses can miss those of real films by about 2 eV either way. Silica's is 9.9 eV against a measured 8.9 (Afanas'ev and Stesmans, 2000), and MgO's barriers on GaN are 2.3 eV for holes and 0.1 for electrons, against a measured 1.2 and 2.8 (Supardan and colleagues, 2019)."], "percent_of_stacks_with_a_gap": null, "channel_gap_ev": 3.154, "values": {"electron_barrier_ev": null, "hole_barrier_ev": null, "insulator_gap_ev": 4.387, "density_g_cm3": 5.394, "optical_permittivity": 3.766}, "standard_errors_of_sampling": {"electron_barrier_ev": null, "hole_barrier_ev": null, "insulator_gap_ev": 0.136, "density_g_cm3": 0.102, "optical_permittivity": 0.04}, "tests_of_the_structures": {"stacks": {"calculated": 10, "passed": 8, "partly_crystallised": 2}, "cells_of_the_glass": {"calculated": 6, "passed": 5, "partly_crystallised": 1}}, "definitions": "The barrier for holes is the channel's valence edge less the insulator's, and that for electrons is the insulator's conduction edge less the channel's. By our own rule, the glass's valence edge passes over one filled level for every 20 anions, which in oxides usually puts it 0.2 to 0.7 eV under the highest, and with nitrogen can put it further. Its conduction edge passes over up to as many empty levels that are spread over fewer than ten atoms.", "notes_on_the_results": {"why_null": "Values of percent_of_stacks_with_a_gap, electron_barrier_ev and hole_barrier_ev that aren't known to be sound are left out."}, "run_times": ["r²SCAN and HSE06 on the channel's crystal in our DFT code (4 atoms): 11 s on 16 vCPUs (Intel Xeon).", "melt and quench of the insulator on the channel with PET-MAD, 10 runs (261 atoms): 665 to 2,372 s each on 16 vCPUs (AMD EPYC, Intel Xeon).", "r²SCAN relaxation of the stack in our DFT code, 10 runs (351 atoms): 612 to 1,919 s each on 16 vCPUs (Intel Xeon).", "melt, quench and vibrations of the glass with PET-MAD, on its energy's gradient, 6 runs (84 atoms): 1,985 to 2,162 s each on 4 vCPUs (AMD EPYC).", "r²SCAN relaxation of the glass in our DFT code, 6 runs (84 atoms): 263 to 929 s each on 16 vCPUs (AMD EPYC, Intel Xeon).", "levels of the glass in our DFT code, once with HSE06 and twice with dielectric-dependent PBE0, 6 runs (84 atoms): 376 to 564 s each on 16 vCPUs (Intel Xeon)."]}